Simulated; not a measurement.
{"formula": "NaAcBe2H8", "space_group": "P-3", "property": "band gap", "method": {"name": "HSE06, without phonons or spin–orbit coupling, but for the values that name the coupling", "program": "dft", "known_error": "In our tests on crystals other than halides to which it gave 4 to 6 eV, HSE06 missed 14 measured band gaps by 0.4 eV on average, nearly always too narrow, and 28 edges of absorption by as much, either way."}, "notes": ["HSE06's band edges were sought on its k-mesh, at points where the ground state's bands lie at or near their edges, and where its own levels pointed to a narrower gap. So a place that symmetry doesn't fix is usually taken from those bands, and is only rough.", "The change that spin–orbit coupling makes to the gap is from HSE06 made self-consistent with it.", "Coordinates of k are in the reciprocal axes of the conventional cell."], "structure": {"cell": {"a": 4.667, "c": 7.432}, "sites": [["Na", "1a", 0, 0, 0], ["Ac", "1b", 0, 0, 0.5], ["Be", "2d", "1/3", "2/3", 0.2709], ["H", "2d", "1/3", "2/3", 0.4716], ["H", "6g", 0.0687, 0.3493, 0.2274]], "relaxed_in": "r²SCAN", "starting_structure": "a calculated one from the Alexandria database"}, "values": {"band_gap_eV": 4.97, "gap_type": "indirect", "valence_top_at": "near k = (0.13, 0.11, 0.42)", "conduction_bottom_at": "A", "least_direct_gap_eV": 5.01, "least_direct_gap_at": "A", "band_gap_with_spin_orbit_eV": 4.86, "least_direct_gap_with_spin_orbit_eV": 4.89}, "ground_state": {"method": "r²SCAN", "program": "dft", "energy_above_hull_meV_per_atom": 15, "band_gap_eV": 4.36, "band_gap_with_spin_orbit_eV": 4.25, "magnetic_order": "none"}, "run_times": {"this_property": ["HSE06 single point with band energies, 2 runs (12 atoms): 6 s (24 k-points, bands at 1 k-point) and 12 s (48 k-points, bands at 4 k-points) on 16 vCPUs (AMD EPYC).", "HSE06+SOC single point with band energies (12 atoms, 24 k-points, bands at 1 k-point): 2.1 min on 16 vCPUs (AMD EPYC).", "Together these used 39 vCPU-minutes."]}}